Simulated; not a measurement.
{"formula": "InVSbO6", "space_group": "C2/c", "property": "magnetic ordering temperature, exchange couplings and magnons", "method": {"name": "r²SCAN+U (U = 1 eV on V) fit to collinear orders' energies, with a classical Monte Carlo", "program": "The DFT code and UppASD 6.0.2", "known_error": "On oxides and fluorides with a U it was mostly too low, and came within a quarter of the measured ordering temperature for 7 of 9 in our first test but only 1 of 11 in a second, where it gave 0.1 to 2 times the measured one, and it was far too high for a ferromagnetic iodide."}, "notes": ["These values belong to the calculated collinear order, which may well not be the real one, and another order would have others.", "The couplings are from the energies of collinear orders, with the relaxed crystal held. 16 runs were made, in cells of up to 36 atoms. The k-meshes have 24 to 48 points.", "The Curie–Weiss temperature is much rougher than an ordering temperature, and can have the wrong sign where couplings compete.", "A coupling's neighbours are the number of such pairs that an atom of its first site has, on average.", "With the same couplings, quantum spins S would have mean-field and Curie–Weiss temperatures (S + 1)/S times as large as these classical ones.", "With a U the couplings and magnons may still be too strong. Classical spins order too low, which can hide that in the temperature.", "The values leave out spin–orbit coupling.", "The remaining notes are on the crystal's structure and ground state.", "r²SCAN+U can choose the wrong magnetic order, or give one to a crystal that really has none.", "A U can give moments to a compound with one d electron that really has none, as it does the metal SrVO₃, and VO₂, whose ions really pair.", "With a U, an order of the d orbitals can distort a crystal far more than it really does."], "caution": "The crystal's structure or ground state is in some doubt; see the notes after the results.", "values": {"curie_temperature_K": 19, "mean_field_temperature_K": 27, "curie_weiss_temperature_K": 27, "model_keeps_the_order": true, "magnon_bandwidth_meV": 25, "spin_wave_stiffness_meV_Å2": 48, "exchange_stiffness_pJ_per_m": 0.19, "mean_spins_with_what_they_induce_μB": {"V": 1.0}, "chief_couplings": [{"pair": "V–V", "distance_Å": 5.05, "neighbours": 2, "J_meV": 0.2}, {"pair": "V–V", "distance_Å": 5.15, "neighbours": 4, "J_meV": 1.42}, {"pair": "V–V", "distance_Å": 5.43, "neighbours": 2, "J_meV": 0.23}, {"pair": "V–V", "distance_Å": 5.43, "neighbours": 2, "J_meV": 0.02}, {"pair": "V–V", "distance_Å": 5.49, "neighbours": 2, "J_meV": 0.18}, {"pair": "V–V", "distance_Å": 7.38, "neighbours": 2, "J_meV": 0.03}]}, "structure": {"cell": {"a": 5.045, "b": 8.99, "c": 9.161, "beta": 90.78}, "sites": [["In", "4a", 0, 0, 0], ["V", "4e", 0, 0.3369, 0.25], ["Sb", "4e", 0, 0.6628, 0.25], ["O", "8f", 0.144, 0.4945, 0.1349], ["O", "8f", 0.1727, 0.1744, 0.1332], ["O", "8f", 0.1871, 0.1798, 0.6366]], "relaxed_in": "r²SCAN+U (U = 1 eV on V)", "starting_structure": "a calculated one from the Alexandria database"}, "ground_state": {"method": "r²SCAN+U", "program": "dft", "energy_above_hull_meV_per_atom": 52, "magnetic_order": "ferromagnetic", "kind_of_order_is_decided_in_this_method": false}, "notes_on_the_results": {"notes": ["They are fitted to E = −Σ J e·e over pairs of unit vectors, so a positive J favours parallel spins. There are 7 couplings, out to 9.2 Å, which take in those of longer bonds. Of the couplings, 1 is too small to tell from none, and taken as none. The fit has no separate term for 10 bonds within that reach, the shortest at 7.46 Å, so their couplings are either missing or taken in by others. The fit misses the energies by 0.00 meV per spin, where those energies span 6.2 meV per spin.", "All of one atom's couplings add up to: V +7.00 meV.", "In the model this order is stable against every small turn, so no spiral, canting or other order lies lower.", "The magnons are from linear spin-wave theory without anisotropy. Their stiffness is the geometric mean of three principal values that run from 19 to 120 meV Å².", "The remaining notes are on the crystal's structure and ground state.", "The crystal's relaxation began in space group P-31c with 18 atoms in the primitive cell, and didn't keep that symmetry.", "The magnetic order is undecided, since the lowest states are too close to rank with confidence.", "The gap depends on the order: in r²SCAN+U and on the same k-points, another state, with opposed spins and no net moment, has a gap that is 0.10 eV wider."]}, "run_times": {"this_property": ["r²SCAN+U single point, 2 runs (18 atoms, 48 k-points, spin-polarised): 17 to 27 s each on 4 vCPUs (AMD EPYC).", "r²SCAN+U single point, 14 runs (36 atoms, spin-polarised): from 12 s (24 k-points) to 22 s (36 k-points) on 16 vCPUs (AMD EPYC), summing to 3.8 min.", "UppASD, classical Heisenberg Monte Carlo temperature scan with the model's ground state and spin waves (2 spins and 14 couplings per cell, supercells of some thousands of spins): 23 s on 16 vCPUs (AMD EPYC).", "Together these used 70 vCPU-minutes."]}}